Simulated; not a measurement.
{"material": "Si₀.₂₈₁₂₅Ge₀.₇₁₈₇₅/Si₀.₉₀₆₂₅Sn₀.₀₉₃₇₅ on Si₀.₅Ge₀.₅(001)", "family": "junctions of silicon, germanium and tin", "design": {"substrate": "Si0.5Ge0.5", "face": "001", "first": "Si0.28125Ge0.71875", "second": "Si0.90625Sn0.09375"}, "junction": "Si₀.₂₈₁₂₅Ge₀.₇₁₈₇₅/Si₀.₉₀₆₂₅Sn₀.₀₉₃₇₅ on Si₀.₅Ge₀.₅(001)", "substrate": "Si0.5Ge0.5", "face": "001", "method": "VASP 6.6.1. Each layer is strained to the substrate's lattice and relaxed in r²SCAN+rVV10. Its band edges are HSE06's, plus the shift that spin–orbit coupling gives the valence edge in r²SCAN. A superlattice of the two, relaxed in r²SCAN, lines them up. An alloy's conduction edge is the centre of its lowest unfolded valley. In both layers, high levels have a lower weight in that centre, which falls to nothing between 1.2 and 1.6 eV above the mean energy of the lower half of the valley's weight. In both layers, the small cell gives only each valley's mean over its equivalent points, which is split as the same strain splits it in the parent crystals, by their HSE06 runs. A parent with no gap, or with no run under this sign of strain, takes a similar crystal's splitting. In group IV, X keeps the small cell's own splitting. An alloy's valence edge comes from the centre of its cell's three top levels, split again by the standard three-band formula, with its parents' calculated splitting under this strain and the cell's own strength of spin–orbit coupling.", "check_against_measurements": {"summary": "Against 19 measured junctions on (001), the barrier for holes missed by 0.10 eV on average, which passed narrowly. Most were measured by only one laboratory each, 17 have pure silicon as one side, and only three differ in tin, by up to 10%. The four barriers for electrons all join silicon to alloys with at most 35% germanium, so those in germanium-rich or tin alloys are unchecked, as are junctions of germanium with its tin alloys, the (110) face and the gaps.", "properties": {"barrier for holes": {"bar": "met", "least_change_taken_as_resolved": "0.2 eV"}, "barrier for electrons": {"bar": "missed, with only four measured junctions against the six needed, though those were 0.05 eV off on average", "least_change_taken_as_resolved": "0.2 eV"}}}, "limits": "The atoms are at rest and the interfaces abrupt. Each layer is taken as coherent and uniform, whether or not it could be grown so. This method's gaps are mostly too small, by up to about 0.3 eV in cubic III–V compounds, 0.5 in cubic II–VI ones and 0.9 in ZnO, so it can close a narrow gap that is really open. Against the centre of the top levels in cells of 256 atoms, in r²SCAN without spin–orbit coupling, an alloy's valence edge was mostly within 0.04 eV, but up to 0.12 too low in alloys of very unlike anions, whose highest, partly localised level lay up to 0.18 above it. The small cell also mixes the valleys, so the conduction edge can lie 0.3 eV or more above the cell's lowest level, and is then uncertain by about 0.1. The check against measurements was made without the lower weight of high levels or the parents' splitting of the valleys, so it doesn't test those steps.", "definition": "A barrier is the step in energy that a carrier meets in passing from the first layer into the second, as the mean of the superlattice's two interfaces. For electrons it is the second layer's conduction edge less the first's, and for holes the first layer's valence edge less the second's.", "barriers_eV": {"HSE06": {"electrons": -0.316, "holes": null}, "HSE06 with spin–orbit coupling": {"electrons": -0.316, "holes": null}}, "alignment_as_calculated": null, "first_layer": {"material": "Si0.28125Ge0.71875", "cell": "one special quasirandom structure of 32 atoms", "unstrained_a_by_Vegards_law_A": 5.589, "mean_strain_in_plane_percent": -0.86, "strain_along_growth_axis_percent": 0.43, "mean_tensile_stress_in_plane_GPa": -1.2, "mean_bond_lengths_A": {"Ge–Ge": 2.432, "Si–Ge": 2.392, "Si–Si": 2.358}, "band_gap_eV": {"HSE06": 0.93, "HSE06 with spin–orbit coupling": 0.854}, "HSE06_valleys_above_conduction_edge_eV": {"Δ": [0.0, 0.0, 0.15], "X": [0.16, 0.11, 0.2], "L": [0.23, 0.23, 0.23, 0.23], "Γ": [0.95]}, "splitting_of_top_two_valence_bands_from_its_parents_under_this_strain_eV": 0.068, "small_cells_own_highest_level_above_the_valence_edge_eV": -0.003, "structure_before_relaxing": {"cell_A": [[7.836, 0.0, 0.0], [0.0, 7.836, 0.0], [0.0, 0.0, 11.269]], "symbols": ["Si", "Si", "Si", "Ge", "Ge", "Si", "Ge", "Ge", "Ge", "Ge", "Ge", "Si", "Ge", "Ge", "Ge", "Si", "Ge", "Si", "Ge", "Ge", "Ge", "Ge", "Ge", "Ge", "Si", "Ge", "Ge", "Ge", "Ge", "Ge", "Ge", "Si"], "positions_A": [[0.0, 0.0, 0.704], [1.959, 0.0, 2.113], [1.959, 1.959, 3.522], [0.0, 1.959, 4.93], [0.0, 0.0, 6.339], [1.959, 0.0, 7.747], [1.959, 1.959, 9.156], [0.0, 1.959, 10.565], [0.0, 3.918, 0.704], [1.959, 3.918, 2.113], [1.959, 5.877, 3.522], [0.0, 5.877, 4.93], [0.0, 3.918, 6.339], [1.959, 3.918, 7.747], [1.959, 5.877, 9.156], [0.0, 5.877, 10.565], [3.918, 0.0, 0.704], [5.877, 0.0, 2.113], [5.877, 1.959, 3.522], [3.918, 1.959, 4.93], [3.918, 0.0, 6.339], [5.877, 0.0, 7.747], [5.877, 1.959, 9.156], [3.918, 1.959, 10.565], [3.918, 3.918, 0.704], [5.877, 3.918, 2.113], [5.877, 5.877, 3.522], [3.918, 5.877, 4.93], [3.918, 3.918, 6.339], [5.877, 3.918, 7.747], [5.877, 5.877, 9.156], [3.918, 5.877, 10.565]]}, "structure_after_relaxing": {"cell_A": [[7.836, 0.0, 0.0], [0.0, 7.836, 0.0], [0.0, 0.0, 11.227]], "symbols": ["Si", "Si", "Si", "Ge", "Ge", "Si", "Ge", "Ge", "Ge", "Ge", "Ge", "Si", "Ge", "Ge", "Ge", "Si", "Ge", "Si", "Ge", "Ge", "Ge", "Ge", "Ge", "Ge", "Si", "Ge", "Ge", "Ge", "Ge", "Ge", "Ge", "Si"], "positions_A": [[0.004, -0.023, 0.729], [1.932, 0.012, 2.1], [1.958, 1.933, 3.464], [0.029, 1.951, 4.878], [0.031, -0.028, 6.315], [1.959, -0.013, 7.73], [1.954, 1.929, 9.11], [0.004, 1.921, 10.552], [0.009, 3.941, 0.679], [1.981, 3.903, 2.1], [1.932, 5.903, 3.498], [0.005, 5.885, 4.9], [0.004, 3.944, 6.28], [1.95, 3.931, 7.73], [1.959, 5.909, 9.162], [0.009, 5.913, 10.557], [3.915, -0.027, 0.735], [5.905, -0.011, 2.079], [5.878, 1.929, 3.468], [3.888, 1.942, 4.877], [3.888, -0.001, 6.339], [5.877, -0.009, 7.725], [5.882, 1.955, 9.132], [3.914, 1.975, 10.551], [3.908, 3.945, 0.687], [5.855, 3.931, 2.077], [5.905, 5.909, 3.503], [3.914, 5.893, 4.9], [3.914, 3.918, 6.303], [5.886, 3.927, 7.724], [5.877, 5.882, 9.185], [3.909, 5.866, 10.557]]}}, "second_layer": {"material": "Si0.90625Sn0.09375", "cell": "one special quasirandom structure of 32 atoms", "unstrained_a_by_Vegards_law_A": 5.535, "mean_strain_in_plane_percent": 0.11, "strain_along_growth_axis_percent": -0.18, "mean_tensile_stress_in_plane_GPa": 0.3, "mean_bond_lengths_A": {"Si–Si": 2.37, "Si–Sn": 2.527, "Sn–Sn": 2.691}, "band_gap_eV": {"HSE06": 0.946, "HSE06 with spin–orbit coupling": 0.892}, "HSE06_valleys_above_conduction_edge_eV": {"Δ": [0.02, 0.02, 0.0], "X": [0.13, 0.15, 0.03], "L": [0.84, 0.84, 0.84, 0.84], "Γ": [1.87]}, "splitting_of_top_two_valence_bands_from_its_parents_under_this_strain_eV": 0.009, "small_cells_own_highest_level_above_the_valence_edge_eV": null, "structure_before_relaxing": {"cell_A": [[7.836, 0.0, 0.0], [0.0, 7.836, 0.0], [0.0, 0.0, 11.059]], "symbols": ["Si", "Si", "Si", "Si", "Si", "Si", "Si", "Si", "Si", "Si", "Si", "Si", "Si", "Si", "Si", "Si", "Si", "Si", "Si", "Si", "Si", "Si", "Sn", "Si", "Si", "Si", "Si", "Si", "Si", "Sn", "Si", "Sn"], "positions_A": [[0.0, 0.0, 0.691], [1.959, 0.0, 2.074], [1.959, 1.959, 3.456], [0.0, 1.959, 4.838], [0.0, 0.0, 6.221], [1.959, 0.0, 7.603], [1.959, 1.959, 8.985], [0.0, 1.959, 10.368], [0.0, 3.918, 0.691], [1.959, 3.918, 2.074], [1.959, 5.877, 3.456], [0.0, 5.877, 4.838], [0.0, 3.918, 6.221], [1.959, 3.918, 7.603], [1.959, 5.877, 8.985], [0.0, 5.877, 10.368], [3.918, 0.0, 0.691], [5.877, 0.0, 2.074], [5.877, 1.959, 3.456], [3.918, 1.959, 4.838], [3.918, 0.0, 6.221], [5.877, 0.0, 7.603], [5.877, 1.959, 8.985], [3.918, 1.959, 10.368], [3.918, 3.918, 0.691], [5.877, 3.918, 2.074], [5.877, 5.877, 3.456], [3.918, 5.877, 4.838], [3.918, 3.918, 6.221], [5.877, 3.918, 7.603], [5.877, 5.877, 8.985], [3.918, 5.877, 10.368]]}, "structure_after_relaxing": {"cell_A": [[7.836, 0.0, 0.0], [0.0, 7.836, 0.0], [0.0, 0.0, 11.05]], "symbols": ["Si", "Si", "Si", "Si", "Si", "Si", "Si", "Si", "Si", "Si", "Si", "Si", "Si", "Si", "Si", "Si", "Si", "Si", "Si", "Si", "Si", "Si", "Sn", "Si", "Si", "Si", "Si", "Si", "Si", "Sn", "Si", "Sn"], "positions_A": [[0.042, -0.009, 0.742], [1.942, -0.004, 2.128], [1.94, 1.938, 3.451], [0.02, 1.937, 4.801], [0.024, 0.001, 6.16], [1.94, 0.014, 7.571], [1.951, 1.955, 8.986], [0.132, 1.951, 10.485], [0.022, 3.94, 0.719], [1.941, 3.921, 2.128], [1.957, 5.895, 3.432], [0.036, 5.89, 4.782], [0.133, 3.908, 6.063], [1.935, 3.898, 7.564], [1.849, 5.875, 8.872], [0.033, 5.903, 10.377], [3.883, 0.091, 0.843], [5.897, 0.019, 2.103], [5.896, 1.959, 3.479], [3.896, 1.937, 4.806], [3.898, -0.023, 6.188], [5.9, -0.077, 7.469], [5.867, 1.852, 9.093], [3.772, 1.947, 10.497], [3.897, 3.832, 0.819], [5.895, 3.898, 2.101], [5.876, 5.875, 3.452], [3.879, 5.888, 4.784], [3.779, 3.926, 6.093], [5.892, 4.001, 7.472], [6.007, 6.001, 8.969], [3.904, 5.896, 10.374]]}}, "superlattice_before_relaxing": {"cell_A": [[7.836, 0.0, 0.0], [0.0, 7.836, 0.0], [0.0, 0.0, 33.415]], "symbols": ["Si", "Si", "Si", "Ge", "Ge", "Si", "Ge", "Ge", "Ge", "Ge", "Ge", "Si", "Ge", "Ge", "Ge", "Si", "Ge", "Si", "Ge", "Ge", "Ge", "Ge", "Ge", "Ge", "Si", "Ge", "Ge", "Ge", "Ge", "Ge", "Ge", "Si", "Si", "Si", "Si", "Ge", "Ge", "Ge", "Ge", "Si", "Ge", "Si", "Ge", "Ge", "Si", "Ge", "Ge", "Ge", "Si", "Si", "Si", "Si", "Si", "Si", "Si", "Si", "Si", "Si", "Si", "Si", "Si", "Si", "Si", "Si", "Si", "Si", "Si", "Si", "Si", "Si", "Sn", "Si", "Si", "Si", "Si", "Si", "Si", "Sn", "Si", "Sn", "Si", "Si", "Si", "Si", "Si", "Si", "Si", "Si", "Si", "Si", "Si", "Si", "Si", "Si", "Si", "Si"], "positions_A": [[0.004, 7.813, 0.729], [1.932, 0.012, 2.1], [1.958, 1.933, 3.464], [0.029, 1.951, 4.878], [0.031, 7.808, 6.315], [1.959, 7.824, 7.73], [1.954, 1.929, 9.11], [0.004, 1.921, 10.552], [0.009, 3.941, 0.679], [1.981, 3.903, 2.1], [1.932, 5.903, 3.498], [0.005, 5.885, 4.9], [0.004, 3.944, 6.28], [1.95, 3.931, 7.73], [1.959, 5.909, 9.162], [0.009, 5.913, 10.557], [3.915, 7.809, 0.735], [5.905, 7.825, 2.079], [5.878, 1.929, 3.468], [3.888, 1.942, 4.877], [3.888, 7.835, 6.339], [5.877, 7.827, 7.725], [5.882, 1.955, 9.132], [3.914, 1.975, 10.551], [3.908, 3.945, 0.687], [5.855, 3.931, 2.077], [5.905, 5.909, 3.503], [3.914, 5.893, 4.9], [3.914, 3.918, 6.303], [5.886, 3.927, 7.724], [5.877, 5.882, 9.185], [3.909, 5.866, 10.557], [0.004, 7.813, 11.956], [1.932, 0.012, 13.326], [1.958, 1.933, 14.691], [0.029, 1.951, 16.104], [0.009, 3.941, 11.906], [1.981, 3.903, 13.327], [1.932, 5.903, 14.724], [0.005, 5.885, 16.127], [3.915, 7.809, 11.962], [5.905, 7.825, 13.305], [5.878, 1.929, 14.695], [3.888, 1.942, 16.104], [3.908, 3.945, 11.913], [5.855, 3.931, 13.303], [5.905, 5.909, 14.73], [3.914, 5.893, 16.127], [0.042, 7.827, 17.582], [1.942, 7.833, 18.968], [1.94, 1.938, 20.291], [0.02, 1.937, 21.64], [0.024, 0.001, 23.0], [1.94, 0.014, 24.411], [1.951, 1.955, 25.826], [0.132, 1.951, 27.325], [0.022, 3.94, 17.559], [1.941, 3.921, 18.968], [1.957, 5.895, 20.272], [0.036, 5.89, 21.622], [0.133, 3.908, 22.903], [1.935, 3.898, 24.403], [1.849, 5.875, 25.712], [0.033, 5.903, 27.217], [3.883, 0.091, 17.683], [5.897, 0.019, 18.943], [5.896, 1.959, 20.319], [3.896, 1.937, 21.646], [3.898, 7.813, 23.028], [5.9, 7.759, 24.309], [5.867, 1.852, 25.932], [3.772, 1.947, 27.337], [3.897, 3.832, 17.659], [5.895, 3.898, 18.94], [5.876, 5.875, 20.292], [3.879, 5.888, 21.623], [3.779, 3.926, 22.933], [5.892, 4.001, 24.312], [6.007, 6.001, 25.809], [3.904, 5.896, 27.214], [0.042, 7.827, 28.632], [1.942, 7.833, 30.018], [1.94, 1.938, 31.341], [0.02, 1.937, 32.691], [0.022, 3.94, 28.609], [1.941, 3.921, 30.018], [1.957, 5.895, 31.322], [0.036, 5.89, 32.672], [3.883, 0.091, 28.733], [5.897, 0.019, 29.993], [5.896, 1.959, 31.369], [3.896, 1.937, 32.696], [3.897, 3.832, 28.709], [5.895, 3.898, 29.991], [5.876, 5.875, 31.342], [3.879, 5.888, 32.674]]}, "superlattice_after_relaxing": {"cell_A": [[7.836, 0.0, 0.0], [0.0, 7.836, 0.0], [0.0, 0.0, 33.415]], "symbols": ["Si", "Si", "Si", "Ge", "Ge", "Si", "Ge", "Ge", "Ge", "Ge", "Ge", "Si", "Ge", "Ge", "Ge", "Si", "Ge", "Si", "Ge", "Ge", "Ge", "Ge", "Ge", "Ge", "Si", "Ge", "Ge", "Ge", "Ge", "Ge", "Ge", "Si", "Si", "Si", "Si", "Ge", "Ge", "Ge", "Ge", "Si", "Ge", "Si", "Ge", "Ge", "Si", "Ge", "Ge", "Ge", "Si", "Si", "Si", "Si", "Si", "Si", "Si", "Si", "Si", "Si", "Si", "Si", "Si", "Si", "Si", "Si", "Si", "Si", "Si", "Si", "Si", "Si", "Sn", "Si", "Si", "Si", "Si", "Si", "Si", "Sn", "Si", "Sn", "Si", "Si", "Si", "Si", "Si", "Si", "Si", "Si", "Si", "Si", "Si", "Si", "Si", "Si", "Si", "Si"], "positions_A": [[-0.004, 7.838, 0.68], [1.934, 0.021, 2.051], [1.959, 1.933, 3.436], [0.033, 1.95, 4.864], [0.033, 7.806, 6.309], [1.957, 7.821, 7.739], [1.954, 1.926, 9.127], [0.007, 1.918, 10.586], [-0.01, 3.923, 0.645], [1.985, 3.899, 2.052], [1.935, 5.907, 3.456], [0.007, 5.888, 4.875], [0.006, 3.948, 6.272], [1.949, 3.933, 7.738], [1.959, 5.91, 9.182], [0.011, 5.914, 10.589], [3.921, 7.842, 0.669], [5.901, 7.836, 2.042], [5.876, 1.926, 3.456], [3.883, 1.94, 4.866], [3.884, 7.834, 6.338], [5.878, 7.825, 7.732], [5.883, 1.954, 9.153], [3.911, 1.971, 10.584], [3.926, 3.919, 0.635], [5.85, 3.924, 2.06], [5.901, 5.916, 3.473], [3.911, 5.896, 4.882], [3.912, 3.92, 6.298], [5.887, 3.929, 7.731], [5.877, 5.882, 9.208], [3.907, 5.866, 10.589], [0.007, 7.81, 12.002], [1.93, 0.009, 13.389], [1.958, 1.931, 14.758], [0.016, 1.958, 16.172], [0.015, 3.942, 11.944], [1.983, 3.904, 13.384], [1.932, 5.901, 14.804], [-0.007, 5.871, 16.216], [3.913, 7.806, 12.01], [5.907, 7.819, 13.358], [5.878, 1.937, 14.735], [3.902, 1.945, 16.17], [3.904, 3.946, 11.95], [5.854, 3.932, 13.336], [5.906, 5.896, 14.785], [3.928, 5.883, 16.212], [-0.013, 7.818, 17.557], [1.958, 7.836, 18.866], [1.966, 1.926, 20.232], [0.028, 1.933, 21.583], [0.029, 0.004, 22.97], [1.938, 0.016, 24.397], [1.95, 1.956, 25.819], [0.139, 1.948, 27.327], [-0.002, 3.929, 17.57], [1.963, 3.91, 18.908], [1.961, 5.9, 20.207], [0.051, 5.889, 21.591], [0.14, 3.9, 22.869], [1.931, 3.894, 24.387], [1.847, 5.875, 25.696], [0.039, 5.909, 27.211], [3.932, 0.002, 17.58], [5.879, -0.003, 18.938], [5.872, 1.956, 20.288], [3.891, 1.932, 21.629], [3.894, 7.811, 23.013], [5.903, 7.761, 24.292], [5.867, 1.852, 25.931], [3.765, 1.948, 27.341], [3.921, 3.908, 17.571], [5.874, 3.912, 18.929], [5.874, 5.87, 20.296], [3.866, 5.89, 21.6], [3.774, 3.926, 22.914], [5.896, 3.998, 24.292], [6.008, 6.003, 25.799], [3.899, 5.898, 27.21], [0.058, 7.826, 28.646], [1.942, 7.831, 30.078], [1.931, 1.969, 31.385], [-0.008, 1.934, 32.729], [0.026, 3.945, 28.602], [1.931, 3.932, 30.035], [1.955, 5.875, 31.394], [-0.013, 5.909, 32.706], [3.865, 0.091, 28.745], [5.894, 0.023, 29.976], [5.905, 1.958, 31.353], [3.926, 1.984, 32.687], [3.891, 3.835, 28.718], [5.904, 3.902, 29.982], [5.878, 5.885, 31.323], [3.928, 5.859, 32.7]]}, "notes_on_the_results": {"why_null": "Values of holes, small_cells_own_highest_level_above_the_valence_edge_eV and alignment_as_calculated that aren't known to be sound are left out."}, "run_times": ["r²SCAN+rVV10 relaxation of a strained layer in VASP, 2 runs (32 atoms): 1,184 to 1,490 s each on 16 vCPUs (AMD EPYC).", "r²SCAN and HSE06 levels of a strained layer in VASP, 2 runs (32 atoms): 703 to 2,267 s each on 16 vCPUs (Intel Xeon).", "r²SCAN levels of a strained layer, without and with spin–orbit coupling, in VASP, 2 runs (32 atoms): 215 to 773 s each on 16 vCPUs (AMD EPYC, Intel Xeon).", "r²SCAN relaxation of the superlattice in VASP (96 atoms): 699 s on 60 vCPUs (AMD EPYC)."]}